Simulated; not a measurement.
{"formula": "AgCuPdF6", "space_group": "P4_2nm", "property": "orbital make-up of the electronic states", "method": {"name": "r²SCAN+U (U = 3 eV on Cu), with Löwdin's projections of the states", "program": "our DFT code", "known_error": "In our tests on eleven compounds of Cr to Ni, VASP's U, which acts on other orbitals than our DFT code's, gave the d states 1 to 9 points more of the valence edge, in one made the lowest empty state another band's, and moved the d states' centre up by up to 0.4 eV and the anion's p down by up to 0.6 in the five where those were compared, while another choice of orbitals often changes a share by 10 to 60% of itself."}, "notes": ["Our DFT code projects the states on free atoms' orbitals, made orthogonal by Löwdin's method, and our own script averages over energy, so counts and shares are approximate.", "A shell's centre is the mean energy of the middle 80% of its filled states, over all its element's atoms, and its marks are the means around their 10% and 90% points. Its count includes its share of the bonds, so a formally empty shell has one too.", "What a shell has below the lowest energy that is counted, as in the 2s bands of N, O and F, is left out, so its count can be short.", "Energies are from the Fermi level, and states are counted down to −12 eV. A shell may have gaps between its marks, so its centre is a mean and needn't be a level. Weight in a distant band can pull a mark far out, and the centre too.", "The U lowers the filled states of the shell that it acts on and raises the empty ones, so these figures depend on its size.", "Densities of states are of both spins, and are converged to about 5%, except beside narrow peaks and in dips. Those at the Fermi level are averaged over about 0.1 eV, so beside a steep edge they take in its tail.", "The rest of the states lies in shells that aren't named, such as most elements' outer s, or in no orbital, as between the atoms. Most metals' empty p shells aren't projected on, so their neighbours' counts and shares take in part of that weight.", "The remaining notes are on the crystal's structure and ground state.", "r²SCAN+U can choose the wrong magnetic order, or give one to a crystal that really has none."], "caution": "The crystal's structure or ground state is in some doubt; see the notes after the results.", "structure": {"cell": {"a": 4.838, "c": 10.147}, "sites": [["Ag", "2a", 0, 0, 0], ["Cu", "2a", 0, 0, 0.3339], ["Pd", "2a", 0, 0, 0.6729], ["F", "4c", 0.1864, 0.1864, 0.5043], ["F", "4c", 0.2047, 0.2047, 0.1821], ["F", "4c", 0.223, 0.223, 0.8247]], "relaxed_in": "r²SCAN+U (U = 3 eV on Cu)", "starting_structure": "a calculated one from the Alexandria database"}, "values": {"filled_shells": {"Ag 4d": {"electrons_per_atom": 9.5, "centre_eV": -2.14, "lower_mark_eV": -4.9, "upper_mark_eV": -0.8}, "Cu 3d": {"electrons_per_atom": 9.1, "centre_eV": -4.08, "lower_mark_eV": -6.3, "upper_mark_eV": -2.3}, "Pd 4d": {"electrons_per_atom": 8.1, "centre_eV": -2.66, "lower_mark_eV": -6.2, "upper_mark_eV": -0.9}, "F 2p": {"electrons_per_atom": 5.7, "centre_eV": -4.48, "lower_mark_eV": -6.3, "upper_mark_eV": -2.0}}, "states_at_the_fermi_level_per_eV_per_atom": 0.21, "mean_states_per_eV_per_atom_in_ranges_from_the_fermi_level": {"−1.5 to 0 eV": 0.52, "−0.3 to 0 eV": 0.18, "0 to 0.3 eV": 0.26, "0 to 1.5 eV": 0.19}, "shares_at_the_fermi_level_percent": {"Ag 4d": 36, "F 2p": 33, "Pd 4d": 24, "Cu 3d": 3, "the rest": 4}, "states_at_the_fermi_level_per_eV_per_atom_of_its_element": {"Ag 4d": 0.67, "Cu 3d": 0.063, "Pd 4d": 0.45, "F 2p": 0.1}}, "ground_state": {"method": "r²SCAN+U", "program": "our DFT code", "energy_above_hull_meV_per_atom": 65, "magnetic_order": "ferrimagnetic"}, "notes_on_the_results": {"notes": ["Within 1.5 eV of the Fermi level the density of states, per eV and atom and averaged over about 0.1 eV, is highest (1.05) at the lower end of that range. Unaveraged, it is under 0.002, as in a gap or a very light band, from about +0.47 to +1.22 eV.", "The remaining notes are on the crystal's structure and ground state.", "The electrons with a U may settle in several states, and this is the lowest that a search found in this cell.", "The crystal comes out as a metal with its U, which suits insulators: a U favours moments, and an order of charges or orbitals that would open a gap can be missed."]}, "run_times": {"this_property": ["Our DFT code, r²SCAN+U single point with density of states (18 atoms, 256 k-points, 1,372-point k-mesh for the density of states, spin-polarised): 2.0 min on 16 vCPUs (AMD EPYC)."]}}